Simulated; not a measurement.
{"formula": "KLa(NH2)4", "space_group": "C2/c", "property": "spin–orbit splittings at the band edges", "method": {"name": "r²SCAN with spin–orbit coupling", "program": "dft", "known_error": "In our tests on 11 semiconductors with no atom heavier than tellurium, r²SCAN's split-off energies were typically 5% under the measured ones (in Carrier and Wei, arXiv:cond-mat/0403409), while its gaps are usually too narrow, and its spin splittings have had only one test against measurement (Sakano et al., arXiv:1205.3005)."}, "notes": ["The bands, and so the gap, were made self-consistent with spin–orbit coupling, with no atom moved.", "The crystal has an inversion, which with time reversal keeps every level twofold, so no band's spins are split.", "Coordinates of k are in the reciprocal axes of the conventional cell.", "The remaining notes are on the crystal's structure and ground state.", "The gap in r²SCAN is typically 20 to 30% too narrow, by our tests."], "structure": {"cell": {"a": 7.446, "b": 17.065, "c": 6.257, "beta": 121.49}, "sites": [["K", "4e", 0, 0.193, 0.25], ["La", "4e", 0, 0.429, 0.25], ["N", "8f", 0.2219, 0.4509, 0.7213], ["N", "8f", 0.2245, 0.3277, 0.2149], ["H", "8f", 0.1245, 0.1631, 0.7401], ["H", "8f", 0.1322, 0.0241, 0.1953], ["H", "8f", 0.1576, 0.3018, 0.0425], ["H", "8f", 0.2253, 0.4164, 0.857]], "relaxed_in": "r²SCAN", "starting_structure": "a guess, made by putting other elements into another crystal's structure, and relaxing or resizing it with learned potentials"}, "values": {"r²SCAN_gap_without_the_coupling_eV": 3.12, "r²SCAN_gap_with_the_coupling_eV": 3.12, "valence_top_at": "zone-boundary point k = (0, 1, 0)", "conduction_bottom_at": "Γ", "valence_spin_splitting_meV": 0, "valence_spin_splitting_coefficient_α_eV_Å": 0, "conduction_spin_splitting_meV": 0, "conduction_spin_splitting_coefficient_α_eV_Å": 0}, "ground_state": {"method": "r²SCAN", "program": "dft", "energy_above_hull_meV_per_atom": 0, "magnetic_order": "none"}, "notes_on_the_results": {"notes": ["Without the coupling, neither edge is a threefold level that lies clear of the other bands, so no split-off energy is given."]}, "run_times": {"this_property": ["r²SCAN+SOC single point with band energies (28 atoms, 36 k-points, with a search for the band edges over many further k-points): 15 s on 16 vCPUs (Intel Xeon)."]}}